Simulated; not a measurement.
{"kind": "a ferroelectric domain wall in a random alloy", "material": "Al₀.₈₇₅Sc₀.₁₂₅N", "phase": "wurtzite (P6₃mc), whose non-polar parent has flat hexagonal layers. That phase is assumed, and needn't be the stable one, nor switch in practice", "condition": "on its own relaxed lattice", "wall": "180° wall on (11-20), the armchair inversion boundary", "method": "Plane-wave PAW DFT at 0 K, with no applied field and no zero-point energy, in the DFT code, whose builds are named with the runs below. The main method is r²SCAN+rVV10, on whose forces the structures were relaxed. The periodic cell has 240 sites and two walls, and is 24 Å long. It holds one random arrangement (number 1), with the guests spread evenly over the planes, and its lattice is the single domain's, relaxed in the host's shape. The wall's energy is the mean of four walls, from two cells in which the domains have changed places, so that the alloy's local preference for either domain cancels. One wall was then put at four places, 1.6 Å apart, which climbing elastic bands join, with the wall held flat, so that all the rows of atoms in one plane reverse together. A wall that moves row by row meets lower barriers. The learned potential PET-MAD proposed starts and steps. It relaxed 6 shaken copies of each single domain, 11 of each place of the wall and several starting paths for each band, and DFT tried the lowest. A copy of a single domain in which a row had reversed wasn't counted, though in a rich alloy one can be lower. The values in r²SCAN, PBEsol, LDA and HSE06 are single points on the main method's structures, stretched as each one's lattice of the pure host is, which tend to agree better than separate relaxations would. In a rich alloy the pure host's stretch leaves the other methods under stress. The DFT code's energies are on a shifted 2×2×1 k-mesh, at a cutoff of 540 eV (510 in HSE06). Its search for lower electronic states was on for each of those points, which were closed shells, without spin.", "numerical_checks": "One arrangement in a small cell is only a sample. Along one series of AlScN the wall's energy strayed from a smooth trend by up to about 20%. Barriers hold only for the cell that is named, since in AlN eight lone defects' effects on one changed by 100% of their mean size, on average, in a cell of twice the area.", "series": ["The 180° wall on (11-20), the armchair inversion boundary, in AlN alloyed with Sc, in arrangement 1, changing the share of its Al that is replaced", "The 180° wall on (11-20), the armchair inversion boundary, in AlN with about 12% of its Al replaced, in arrangement 1, changing the guests"], "lab_check": "No measured barrier or binding energy was found, nor any directly measured wall energy, so those are unchecked. The main method met five of six marks on walls' structure and gap, which were set beforehand. At GaN's (10-10) wall one domain's Ga layers lie 7.5 pm along c from the other's N layers, against a measured 8 ± 1 (7% less), and the wall expands by 4.7 pm, against 0 ± 4, which is the miss (1.7% of the planes' spacing; Labat et al., doi:10.1021/acsnano.5b03857). That plane is lower than (11-20), as is seen. The gap there is unchanged within 0.4%, where luminescence suggests a fall of 0.55% (arXiv:1607.04036). That met its mark only barely, so small changes of a gap shouldn't be trusted. In GaN with 31% Sc, the steps between facing columns are 2% larger for the metals, and 15% smaller for N, than those imaged in a film that its authors modelled at that share (arXiv:2312.08645).", "wall_energy_mJ_per_m2": {"r²SCAN+rVV10": 266, "r²SCAN": 254, "PBEsol": 256, "LDA": 269, "HSE06": 254}, "mean_barrier_of_the_three_steps_in_both_directions_mJ_per_m2": {"r²SCAN+rVV10": 269, "r²SCAN": 270, "PBEsol": 243, "LDA": 256, "HSE06": 266}, "agreement": "The methods agree on the sign of the wall's energy, and span 6% of the largest value. The methods agree on the sign of the mean barrier to one step of the wall, and span 10% of the largest value.", "frame": "The wall lies in the xy plane, with the domain A above it and B below, and a step moves it upwards, so that B grows. From the non-polar parent, A's cations are shifted against its anions towards +x, and B's towards −x, and at a 90° wall both towards +z as well. A row is a line of atoms along x.", "steps": [{"band": 1, "cations_in_the_rows_that_reverse": {"Al": 7, "Sc": 1}, "barrier_upwards_and_downwards_eV": {"r²SCAN+rVV10": [1.948, 1.845], "r²SCAN": [1.959, 1.859], "PBEsol": [1.772, 1.677], "LDA": [1.831, 1.734], "HSE06": [1.934, 1.832]}}, {"band": 2, "cations_in_the_rows_that_reverse": {"Al": 7, "Sc": 1}, "barrier_upwards_and_downwards_eV": {"r²SCAN+rVV10": [1.658, 1.774], "r²SCAN": [1.666, 1.782], "PBEsol": [1.517, 1.609], "LDA": [1.581, 1.673], "HSE06": [1.626, 1.738]}}, {"band": 3, "cations_in_the_rows_that_reverse": {"Al": 7, "Sc": 1}, "barrier_upwards_and_downwards_eV": {"r²SCAN+rVV10": [1.911, 1.883], "r²SCAN": [1.927, 1.895], "PBEsol": [1.723, 1.716], "LDA": [1.779, 1.781], "HSE06": [1.893, 1.863]}}], "in_r²SCAN+rVV10": {"lattice_Å": {"a": 3.16, "c": 4.998}, "shift_between_the_domains_as_a_share_of_the_pure_host's": 0.976, "wall's_area_in_the_cell_Å2": 109.4, "pure_host's_wall_energy_mJ_per_m2": 299, "bonds_and_charges": {"about": "An ion's neighbours are the counter-ions within 1.27 times the mean of its three shortest bonds.", "in_a_single_domain": {"Al": {"ions_by_number_of_neighbours": {"4": 105}, "shortest_mean_longest_bond_Å": [1.851, 1.898, 1.962], "least_and_most_Bader_charge": [2.49, 2.5]}, "N": {"least_and_most_Bader_charge": [-2.5, -2.16]}, "Sc": {"ions_by_number_of_neighbours": {"4": 15}, "shortest_mean_longest_bond_Å": [2.018, 2.056, 2.098], "least_and_most_Bader_charge": [1.87, 1.9]}}, "within_2.9_Å_of_the_walls": {"Al": {"ions_by_number_of_neighbours": {"4": 56}, "shortest_mean_longest_bond_Å": [1.833, 1.892, 2.018], "least_and_most_Bader_charge": [2.49, 2.5]}, "N": {"least_and_most_Bader_charge": [-2.51, -2.15]}, "Sc": {"ions_by_number_of_neighbours": {"4": 8}, "shortest_mean_longest_bond_Å": [1.998, 2.053, 2.12], "least_and_most_Bader_charge": [1.87, 1.89]}}}}, "gap_on_the_k-mesh,_which_misses_Γ,_in_a_single_domain_and_with_the_walls_eV": {"r²SCAN+rVV10": [4.58, 4.47], "HSE06": [5.51, 5.38]}, "structure_in_r²SCAN+rVV10": {"about": "The atoms within 2.9 Å of the plane where the domains were joined, in Å.", "cell": [[9.995, 0.0, 0.0], [0.0, 10.946, 0.0], [-0.015, 2.805, 23.771]], "atoms": ["Al -0.276 4.474 -2.388", "Al 2.163 6.305 -2.328", "N 0.266 6.301 -2.349", "N 2.678 4.469 -2.383", "Al -0.272 9.947 -2.360", "Al 2.214 0.815 -2.374", "N 0.313 0.810 -2.394", "N 2.820 9.971 -2.375", "Sc 4.770 4.475 -2.380", "Al 7.278 6.311 -2.355", "N 5.420 6.373 -2.238", "N 7.799 4.489 -2.421", "Al 4.728 9.966 -2.417", "Al 7.258 0.810 -2.475", "N 5.380 0.764 -2.547", "N 7.834 9.944 -2.379", "Al -0.244 1.765 -0.861", "Al 2.164 3.542 -0.815", "N 0.239 3.570 -0.809", "N 2.719 1.749 -0.805", "Al -0.248 7.250 -0.808", "Al 2.241 9.012 -0.848", "N 0.318 9.031 -0.831", "N 2.780 7.217 -0.799", "Sc 4.839 1.723 -0.840", "Al 7.299 3.607 -0.814", "N 5.403 3.633 -0.676", "N 7.795 1.810 -0.971", "Al 4.708 7.259 -0.791", "Al 7.210 8.971 -0.870", "N 5.282 9.026 -0.871", "N 7.848 7.222 -0.835", "Al 0.423 9.959 0.820", "Al 2.858 0.772 0.828", "N -0.073 0.832 0.803", "N 2.335 9.930 0.799", "Al 0.368 4.515 0.846", "Al 2.889 6.276 0.840", "N -0.148 6.315 0.843", "N 2.285 4.502 0.816", "Al 5.382 9.850 0.826", "Sc 7.811 0.795 0.820", "N 4.804 0.644 0.865", "N 7.287 9.801 0.803", "Al 5.464 4.590 0.896", "Al 7.929 6.315 0.819", "N 4.807 6.330 0.840", "N 7.404 4.516 0.881", "Al 0.445 7.221 2.384", "Al 2.909 9.038 2.345", "N -0.186 9.028 2.365", "N 2.345 7.216 2.392", "Al 0.442 1.752 2.386", "Al 2.884 3.613 2.360", "N -0.148 3.562 2.405", "N 2.391 1.768 2.389", "Al 5.387 7.227 2.367", "Al 7.912 9.016 2.359", "N 4.802 9.011 2.395", "N 7.268 7.267 2.275", "Sc 5.290 1.766 2.481", "Al 7.944 3.560 2.432", "N 4.754 3.745 2.391", "N 7.350 1.794 2.528"]}, "run_times": ["r²SCAN+rVV10 relaxation of the unit cell, with starts or steps proposed by the learned potential PET-MAD, and its Berry phases (4 atoms): 26 s on 8 vCPUs (AMD EPYC).", "r²SCAN+rVV10 relaxations and elastic bands of a clean wall in the DFT code, with starts or steps proposed by the learned potential PET-MAD (60 atoms): 322 s on 8 vCPUs (AMD EPYC).", "r²SCAN+rVV10 single points, with a search for lower electronic states (60 atoms): 61 s on 8 vCPUs (AMD EPYC).", "r²SCAN+rVV10 relaxations of the alloy's two single domains, in the DFT code, with starts or steps proposed by the learned potential PET-MAD (240 atoms): 386 s on 16 vCPUs (AMD EPYC).", "r²SCAN+rVV10 relaxations of the alloy with the wall at one place, in the DFT code, with starts or steps proposed by the learned potential PET-MAD, 5 runs (240 atoms): 231 to 284 s each on 16 vCPUs (AMD EPYC, Intel Xeon).", "r²SCAN+rVV10 elastic bands of one step of the wall, in the DFT code, with starts or steps proposed by the learned potential PET-MAD, 3 runs (240 atoms): 1,411 to 2,459 s each on 16 vCPUs (AMD EPYC).", "r²SCAN+rVV10 single points, with a search for lower electronic states (240 atoms): 1,422 s on 16 vCPUs (AMD EPYC).", "r²SCAN relaxation of the unit cell, with starts or steps proposed by the learned potential PET-MAD, and its Berry phases (4 atoms): 22 s on 8 vCPUs (AMD EPYC).", "r²SCAN single points, with a search for lower electronic states (240 atoms): 1,297 s on 16 vCPUs (AMD EPYC).", "PBEsol relaxation of the unit cell, with starts or steps proposed by the learned potential PET-MAD, and its Berry phases (4 atoms): 20 s on 8 vCPUs (AMD EPYC).", "PBEsol single points, with a search for lower electronic states (240 atoms): 377 s on 16 vCPUs (AMD EPYC).", "LDA relaxation of the unit cell, with starts or steps proposed by the learned potential PET-MAD, and its Berry phases (4 atoms): 17 s on 8 vCPUs (AMD EPYC).", "LDA single points, with a search for lower electronic states (240 atoms): 300 s on 16 vCPUs (AMD EPYC).", "HSE06 relaxation of the unit cell, with starts or steps proposed by the learned potential PET-MAD (4 atoms): 19 s on 8 vCPUs (AMD EPYC).", "HSE06 single points, with a search for lower electronic states (240 atoms): 138 s on one H200."]}